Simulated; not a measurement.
{"series": "On HfF₄(100), a reagent hands one Cl to one Hf atom that has 2 already, and leaves with one of the surface's halogen atoms", "what_changes": "the reagent", "about": "These values are gathered from the members' own records, and the series may have further members that aren't given here. A pair of members is compared in the methods that have both. The methods disagree on it if two put it in opposite orders, each by more than any stated margin, and it's otherwise too close to tell if one is within that margin. Signs are counted likewise. A percentage is null where the mean size is within the margin. Agreement between methods doesn't show that they're right.", "quantities": [{"quantity": "the saddle's energy from the gas, in eV", "methods_and_checks": ["A model of a step in thermal atomic layer etching. Materials and reagents are varied systematically, so this pair needn't be a known or workable etch. A star marks what is bound to the surface. Each gas is the one written molecule, though some would condense or form dimers, as those of Al and Ga do strongly. Plane-wave PAW DFT on slabs in the DFT code, with no zero-point terms. A learned potential proposed the structures, r²SCAN+rVV10 converged them, and any other method is a single point on those. This sort missed our check against the temperatures at which chlorosilanes begin to exchange Cl for F on fluoride powders, which tests only an order. Over 14 cases, the path's highest point over the free reagent in r²SCAN+rVV10 put 16 of 22 like pairs (73%) in the measured order, where the mark was 75% and chance gives 50%. No other reagent or sort of surface was tested. Si(CH₃)₄, which doesn't react, lay above SiCl₄ on 5 of the 5 fluorides that have both values, where the mark was 5 of 6. No single step's measured barrier was found. RPBE has no dispersion term, so can put a state that dispersion binds, as it does a large adsorbed molecule, far too high. The methods' agreement is therefore also counted without it. A search with twice the effort and another seed led DFT to a highest saddle or a product over 0.1 eV lower in 8 of 28 repeated cases (by up to 1.19 eV), and to another sort of outcome in 3. On bare oxides alone, it found a lower one in 4 of 7. "], "members": [{"member": "AlCl(CH₃)₂", "note": "F* + AlCl(CH₃)₂ → Cl* + AlF(CH₃)₂. Al goes to a bridging F of the same Hf atom. The forms with several ligands are from one search alone. Its starting surface may be metastable. No path was found."}, {"member": "BCl₃", "note": "F* + BCl₃ → Cl* + BFCl₂. B goes to a terminal F that isn't bonded to that Hf atom. The forms with several ligands are from one search alone. Its starting surface lies 0.1 eV above its lowest form. Its starting surface may be metastable. Its own record lists a doubt.", "r²SCAN+rVV10": 0.2, "HSE06-D3(BJ)": 0.31, "rev-vdW-DF2": 0.49, "RPBE": 1.67, "ωB97M-V": 0.16}, {"member": "SiCl₄", "note": "F* + SiCl₄ → Cl* + SiFCl₃. Si goes to a terminal F that isn't bonded to that Hf atom. The forms with several ligands are from one search alone. Its starting surface lies 0.1 eV above its lowest form. Its starting surface may be metastable. Its own record lists a doubt.", "r²SCAN+rVV10": 0.9, "HSE06-D3(BJ)": 0.96, "rev-vdW-DF2": 1.14, "RPBE": 2.43, "ωB97M-V": 0.86}, {"member": "TiCl₄", "note": "F* + TiCl₄ → Cl* + TiFCl₃. Ti goes to a terminal F that isn't bonded to that Hf atom. The Ti–F bond is already made at the path's start, and its forming may have a barrier. The path starts after a move of one of the surface's F, whose barrier is unknown. In r²SCAN+rVV10 this path's own products lie 0.9 eV above the saddle. No path was converged up to one of its minima, so a higher saddle may lie there. The forms with several ligands are from one search alone. Its starting surface lies 0.1 eV above its lowest form. Its starting surface may be metastable. Its own record lists a doubt. Its saddle is very loose, or another motion's.", "r²SCAN+rVV10": -0.28, "HSE06-D3(BJ)": -0.22, "rev-vdW-DF2": 0.09, "RPBE": 1.42, "ωB97M-V": -0.35}], "agreement": {"margin": 0.03, "all methods but RPBE": {"on_each_member's_sign": {"agree": 2, "disagree": 1}, "on_each_pair's_order": {"agree": 3, "disagree": 0}}, "all methods": {"on_each_member's_sign": {"agree": 2, "disagree": 1}, "on_each_pair's_order": {"agree": 3, "disagree": 0}}, "HSE06-D3(BJ) against r²SCAN+rVV10": {"on_each_member's_sign": {"agree": 3, "disagree": 0}, "on_each_pair's_order": {"agree": 3, "disagree": 0}, "mean_difference": 0.0767, "mean_absolute_difference_as_percent_of_the_mean_size": 16.7, "mean_absolute_difference_in_changes_between_members_as_percent_of_their_mean_size": 4.2}, "rev-vdW-DF2 against r²SCAN+rVV10": {"on_each_member's_sign": {"agree": 2, "disagree": 1}, "on_each_pair's_order": {"agree": 3, "disagree": 0}, "mean_difference": 0.3, "mean_absolute_difference_as_percent_of_the_mean_size": 65.2, "mean_absolute_difference_in_changes_between_members_as_percent_of_their_mean_size": 11.0}, "ωB97M-V against r²SCAN+rVV10": {"on_each_member's_sign": {"agree": 3, "disagree": 0}, "on_each_pair's_order": {"agree": 3, "disagree": 0}, "mean_difference": -0.05, "mean_absolute_difference_as_percent_of_the_mean_size": 10.9, "mean_absolute_difference_in_changes_between_members_as_percent_of_their_mean_size": 2.5}, "RPBE against r²SCAN+rVV10": {"on_each_member's_sign": {"agree": 2, "disagree": 1}, "on_each_pair's_order": {"agree": 3, "disagree": 0}, "mean_difference": 1.57, "mean_absolute_difference_as_percent_of_the_mean_size": 340.6, "mean_absolute_difference_in_changes_between_members_as_percent_of_their_mean_size": 19.5}}}, {"quantity": "the adsorption energy, in eV", "methods_and_checks": ["A model of a step in thermal atomic layer etching. Materials and reagents are varied systematically, so this pair needn't be a known or workable etch. A star marks what is bound to the surface. Each gas is the one written molecule, though some would condense or form dimers, as those of Al and Ga do strongly. Plane-wave PAW DFT on slabs in the DFT code, with no zero-point terms. A learned potential proposed the structures, r²SCAN+rVV10 converged them, and any other method is a single point on those. This sort missed our check against the temperatures at which chlorosilanes begin to exchange Cl for F on fluoride powders, which tests only an order. Over 14 cases, the path's highest point over the free reagent in r²SCAN+rVV10 put 16 of 22 like pairs (73%) in the measured order, where the mark was 75% and chance gives 50%. No other reagent or sort of surface was tested. Si(CH₃)₄, which doesn't react, lay above SiCl₄ on 5 of the 5 fluorides that have both values, where the mark was 5 of 6. No single step's measured barrier was found. RPBE has no dispersion term, so can put a state that dispersion binds, as it does a large adsorbed molecule, far too high. The methods' agreement is therefore also counted without it. A search with twice the effort and another seed led DFT to a highest saddle or a product over 0.1 eV lower in 8 of 28 repeated cases (by up to 1.19 eV), and to another sort of outcome in 3. On bare oxides alone, it found a lower one in 4 of 7. "], "members": [{"member": "AlCl(CH₃)₂", "note": "F* + AlCl(CH₃)₂ → Cl* + AlF(CH₃)₂. The gas is bound as an adduct, by its Al to the surface's F. The forms with several ligands are from one search alone. Its starting surface lies 0.1 eV above its lowest form. Its starting surface may be metastable. Its own record lists a doubt. In the adsorbed complex one of the surface's F atoms has also moved 1.7 Å, and bonded to the reacting atom, from which the gas itself lies 6 Å away.", "r²SCAN+rVV10": -2.01, "HSE06-D3(BJ)": -1.89, "rev-vdW-DF2": -1.58, "RPBE": -0.36, "ωB97M-V": -2.09}, {"member": "BCl₃", "note": "F* + BCl₃ → Cl* + BFCl₂. The forms with several ligands are from one search alone. Its starting surface lies 0.1 eV above its lowest form. Its starting surface may be metastable. Its own record lists a doubt. In the adsorbed complex one of the surface's F atoms has also moved 1.7 Å, and bonded to the reacting atom. ", "r²SCAN+rVV10": -0.64, "HSE06-D3(BJ)": -0.5, "rev-vdW-DF2": -0.34, "RPBE": 0.75, "ωB97M-V": -0.72}, {"member": "SiCl₄", "note": "F* + SiCl₄ → Cl* + SiFCl₃. The forms with several ligands are from one search alone. Its starting surface lies 0.1 eV above its lowest form. Its starting surface may be metastable. Its own record lists a doubt. In the adsorbed complex one of the surface's F atoms has also moved 1.7 Å, and bonded to the reacting atom. ", "r²SCAN+rVV10": -0.63, "HSE06-D3(BJ)": -0.56, "rev-vdW-DF2": -0.33, "RPBE": 0.85, "ωB97M-V": -0.72}, {"member": "TiCl₄", "note": "F* + TiCl₄ → Cl* + TiFCl₃. The gas is bound as an adduct, by its Ti to the surface's F. The forms with several ligands are from one search alone. Its starting surface lies 0.1 eV above its lowest form. Its starting surface may be metastable. Its own record lists a doubt.", "r²SCAN+rVV10": -0.99, "HSE06-D3(BJ)": -0.85, "rev-vdW-DF2": -0.52, "RPBE": 1.08, "ωB97M-V": -1.05}], "agreement": {"margin": 0.03, "all methods but RPBE": {"on_each_member's_sign": {"agree": 4, "disagree": 0}, "on_each_pair's_order": {"agree": 5, "disagree": 0, "too_close_to_tell": 1}}, "all methods": {"on_each_member's_sign": {"agree": 1, "disagree": 3}, "on_each_pair's_order": {"agree": 3, "disagree": 3}}, "HSE06-D3(BJ) against r²SCAN+rVV10": {"on_each_member's_sign": {"agree": 4, "disagree": 0}, "on_each_pair's_order": {"agree": 5, "disagree": 0, "too_close_to_tell": 1}, "mean_difference": 0.117, "mean_absolute_difference_as_percent_of_the_mean_size": 11.0, "mean_absolute_difference_in_changes_between_members_as_percent_of_their_mean_size": 5.1}, "rev-vdW-DF2 against r²SCAN+rVV10": {"on_each_member's_sign": {"agree": 4, "disagree": 0}, "on_each_pair's_order": {"agree": 5, "disagree": 0, "too_close_to_tell": 1}, "mean_difference": 0.375, "mean_absolute_difference_as_percent_of_the_mean_size": 35.1, "mean_absolute_difference_in_changes_between_members_as_percent_of_their_mean_size": 14.3}, "ωB97M-V against r²SCAN+rVV10": {"on_each_member's_sign": {"agree": 4, "disagree": 0}, "on_each_pair's_order": {"agree": 5, "disagree": 0, "too_close_to_tell": 1}, "mean_difference": -0.0775, "mean_absolute_difference_as_percent_of_the_mean_size": 7.3, "mean_absolute_difference_in_changes_between_members_as_percent_of_their_mean_size": 2.0}, "RPBE against r²SCAN+rVV10": {"on_each_member's_sign": {"agree": 1, "disagree": 3}, "on_each_pair's_order": {"agree": 3, "disagree": 2, "too_close_to_tell": 1}, "mean_difference": 1.65, "mean_absolute_difference_as_percent_of_the_mean_size": 154.3, "mean_absolute_difference_in_changes_between_members_as_percent_of_their_mean_size": 49.2}}}, {"quantity": "the reaction energy, in eV", "methods_and_checks": ["A model of a step in thermal atomic layer etching. Materials and reagents are varied systematically, so this pair needn't be a known or workable etch. A star marks what is bound to the surface. Each gas is the one written molecule, though some would condense or form dimers, as those of Al and Ga do strongly. Plane-wave PAW DFT on slabs in the DFT code, with no zero-point terms. A learned potential proposed the structures, r²SCAN+rVV10 converged them, and any other method is a single point on those. This sort missed our check against the temperatures at which chlorosilanes begin to exchange Cl for F on fluoride powders, which tests only an order. Over 14 cases, the path's highest point over the free reagent in r²SCAN+rVV10 put 16 of 22 like pairs (73%) in the measured order, where the mark was 75% and chance gives 50%. No other reagent or sort of surface was tested. Si(CH₃)₄, which doesn't react, lay above SiCl₄ on 5 of the 5 fluorides that have both values, where the mark was 5 of 6. No single step's measured barrier was found. RPBE has no dispersion term, so can put a state that dispersion binds, as it does a large adsorbed molecule, far too high. The methods' agreement is therefore also counted without it. A search with twice the effort and another seed led DFT to a highest saddle or a product over 0.1 eV lower in 8 of 28 repeated cases (by up to 1.19 eV), and to another sort of outcome in 3. On bare oxides alone, it found a lower one in 4 of 7. "], "members": [{"member": "AlCl(CH₃)₂", "note": "F* + AlCl(CH₃)₂ → Cl* + AlF(CH₃)₂. Its starting surface may be metastable. The surfaces before and after are each in the lowest form that was found with the ligand on that atom, and not the path's own. Its own record lists a doubt.", "r²SCAN+rVV10": 0.38, "rev-vdW-DF2": 0.35, "RPBE": 0.59, "HSE06-D3(BJ)": 0.35, "ωB97M-V": 0.37}, {"member": "BCl₃", "note": "F* + BCl₃ → Cl* + BFCl₂. Its starting surface may be metastable. The surfaces before and after are each in the lowest form that was found with the ligand on that atom, and not the path's own. Its own record lists a doubt.", "r²SCAN+rVV10": -0.01, "rev-vdW-DF2": 0.04, "RPBE": 0.26, "HSE06-D3(BJ)": -0.05, "ωB97M-V": -0.03}, {"member": "SiCl₄", "note": "F* + SiCl₄ → Cl* + SiFCl₃. Its starting surface may be metastable. The surfaces before and after are each in the lowest form that was found with the ligand on that atom, and not the path's own. Its own record lists a doubt.", "r²SCAN+rVV10": 0.06, "rev-vdW-DF2": 0.11, "RPBE": 0.34, "HSE06-D3(BJ)": 0.06, "ωB97M-V": 0.06}, {"member": "TiCl₄", "note": "F* + TiCl₄ → Cl* + TiFCl₃. Its starting surface may be metastable. The surfaces before and after are each in the lowest form that was found with the ligand on that atom, and not the path's own. Its own record lists a doubt.", "r²SCAN+rVV10": 0.38, "rev-vdW-DF2": 0.39, "RPBE": 0.55, "HSE06-D3(BJ)": 0.35, "ωB97M-V": 0.34}], "agreement": {"margin": 0.03, "all methods but RPBE": {"on_each_member's_sign": {"agree": 3, "disagree": 1}, "on_each_pair's_order": {"agree": 5, "disagree": 0, "too_close_to_tell": 1}}, "all methods": {"on_each_member's_sign": {"agree": 3, "disagree": 1}, "on_each_pair's_order": {"agree": 5, "disagree": 1}}, "rev-vdW-DF2 against r²SCAN+rVV10": {"on_each_member's_sign": {"agree": 3, "disagree": 0, "too_close_to_tell": 1}, "on_each_pair's_order": {"agree": 5, "disagree": 0, "too_close_to_tell": 1}, "mean_difference": 0.02, "mean_absolute_difference_as_percent_of_the_mean_size": 16.9, "mean_absolute_difference_in_changes_between_members_as_percent_of_their_mean_size": 18.8}, "HSE06-D3(BJ) against r²SCAN+rVV10": {"on_each_member's_sign": {"agree": 3, "disagree": 0, "too_close_to_tell": 1}, "on_each_pair's_order": {"agree": 5, "disagree": 0, "too_close_to_tell": 1}, "mean_difference": -0.025, "mean_absolute_difference_as_percent_of_the_mean_size": 12.0, "mean_absolute_difference_in_changes_between_members_as_percent_of_their_mean_size": 8.1}, "ωB97M-V against r²SCAN+rVV10": {"on_each_member's_sign": {"agree": 3, "disagree": 0, "too_close_to_tell": 1}, "on_each_pair's_order": {"agree": 5, "disagree": 0, "too_close_to_tell": 1}, "mean_difference": -0.0175, "mean_absolute_difference_as_percent_of_the_mean_size": 8.4, "mean_absolute_difference_in_changes_between_members_as_percent_of_their_mean_size": 8.7}, "RPBE against r²SCAN+rVV10": {"on_each_member's_sign": {"agree": 3, "disagree": 0, "too_close_to_tell": 1}, "on_each_pair's_order": {"agree": 5, "disagree": 0, "too_close_to_tell": 1}, "mean_difference": 0.233, "mean_absolute_difference_as_percent_of_the_mean_size": 112.0, "mean_absolute_difference_in_changes_between_members_as_percent_of_their_mean_size": 26.2}}}]}